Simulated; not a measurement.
{"material": "amorphous Fe₇₇B₂₃", "nominal_atomic_percent": {"B": 23.0, "Fe": 77.0}, "how_its_cells_were_made": "The learned potential PET-OMat-S 1.0 cooled 4 melts of about 100 atoms (starting temperature 2400 to 2600 K) at 66 to 72 K/ps, with its pressure corrected to DFT's, to 45% of their starting temperature, and then to 300 K in a few ps. VASP, in r²SCAN at one k-point, with collinear spin from a ferromagnetic start, then relaxed each glass's atoms and volume at 0 K. So fast a quench leaves more disorder than a real glass has, and the composition may really crystallise or unmix.", "cell": "Number 3 of 4. One cell's values scatter about the glass's.", "atoms_in_the_cell": {"B": 22, "Fe": 75}, "structure": {"method": "A learned potential's quench, relaxed in r²SCAN by VASP.", "cubic_cell_side_angstrom": 10.017, "positions_angstrom": {"B": [[7.0, 0.3, 3.13], [4.13, 1.87, 7.54], [8.49, 7.13, 0.5], [3.53, 5.75, 4.24], [4.18, 1.52, 0.73], [1.21, 0.12, 8.83], [9.25, 3.26, 6.89], [1.66, 5.22, 2.2], [7.77, 6.73, 4.7], [6.52, 8.49, 7.79], [6.87, 3.87, 2.0], [9.24, 6.45, 3.71], [6.01, 3.26, 5.06], [3.98, 9.17, 5.7], [4.02, 4.93, 0.36], [1.43, 8.64, 3.98], [9.68, 1.91, 0.97], [8.91, 1.61, 6.0], [1.05, 10.0, 3.02], [2.52, 1.65, 1.07], [6.97, 3.33, 9.15], [0.26, 6.65, 6.88]], "Fe": [[3.54, 8.06, 3.86], [1.95, 6.89, 7.98], [5.72, 3.3, 7.2], [2.62, 0.42, 4.43], [8.8, 3.19, 2.31], [3.25, 9.83, 1.93], [9.24, 0.55, 9.34], [5.29, 3.26, 1.01], [5.11, 9.93, 3.99], [5.63, 6.65, 3.91], [7.7, 8.77, 4.16], [9.83, 6.12, 1.73], [7.87, 4.94, 0.51], [2.56, 3.99, 3.84], [0.31, 8.73, 7.55], [0.37, 1.51, 7.4], [3.58, 5.96, 2.24], [4.36, 1.96, 5.34], [2.0, 7.75, 1.79], [7.55, 2.01, 0.65], [2.55, 0.35, 6.88], [5.95, 8.26, 5.74], [6.51, 7.31, 9.81], [4.86, 9.33, 9.83], [5.66, 4.82, 9.2], [5.81, 0.64, 1.54], [8.18, 9.69, 6.73], [3.94, 6.81, 5.93], [3.94, 1.99, 2.84], [3.58, 5.22, 7.93], [5.44, 0.32, 7.09], [5.47, 1.85, 9.14], [1.21, 2.02, 2.65], [5.82, 6.43, 7.6], [6.99, 1.09, 5.2], [3.44, 3.24, 9.16], [9.52, 6.07, 8.91], [5.37, 8.21, 2.03], [2.86, 3.66, 1.48], [1.99, 5.7, 0.06], [7.91, 9.24, 1.21], [7.67, 4.97, 3.47], [7.7, 1.94, 7.71], [9.75, 8.42, 2.73], [4.09, 6.96, 9.97], [4.28, 4.46, 5.67], [1.82, 5.37, 5.9], [5.04, 4.21, 3.41], [7.82, 4.66, 7.68], [0.85, 4.33, 7.86], [6.92, 0.05, 9.09], [0.27, 8.11, 0.12], [9.29, 5.25, 5.65], [0.59, 2.82, 5.24], [8.98, 0.84, 2.88], [2.44, 8.61, 9.47], [9.1, 3.18, 9.19], [1.5, 6.54, 3.84], [0.46, 4.05, 0.89], [1.26, 2.2, 9.52], [7.59, 7.07, 2.35], [4.18, 8.3, 7.71], [2.0, 8.22, 5.93], [0.98, 0.2, 0.98], [6.57, 5.29, 5.66], [0.22, 4.48, 3.57], [0.14, 0.17, 5.02], [8.1, 3.26, 5.11], [8.04, 7.17, 6.78], [6.5, 2.29, 3.22], [3.15, 0.81, 9.14], [8.37, 8.28, 8.81], [5.78, 5.68, 1.5], [9.71, 7.8, 5.21], [2.55, 2.95, 6.8]]}}, "density": {"method": "The volume that VASP's r²SCAN gave after the learned potential's quench.", "known_error": "Against 31 measured amorphous metals it was 3% high on average, and its root-mean-square error in a change was 9%.", "g_per_cm3": 7.31}}